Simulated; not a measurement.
{"formula": "YRh", "space_group": "Pm-3m", "property": "relaxed structure and ground state", "method": {"name": "BEEF-vdW", "program": "VASP 6.6.1", "in_general": "The crystal is relaxed with density functional theory in VASP, a plane-wave PAW code, using BEEF-vdW, a nonlocal van der Waals functional that was trained on molecules, solids and surfaces, with spin. DFT starts from a learned potential's guess (PET-MAD or PET-OMat) where that lies near the starting structure, and from the starting structure too where the guess goes far. A few collinear magnetic orders are tried wherever a moment survives, and the relaxation keeps the starting symmetry unless such an order lowers it. All this is at 0 K, for perfectly ordered crystals, without zero-point energy, spin–orbit coupling or a Hubbard U. VASP gives the energies, forces and stresses, and our own optimiser moves the atoms and the cell, with the stress corrected for the finite cutoff."}, "structure": {"cell": {"a": 3.448}, "sites": [["Y", "1a", 0, 0, 0], ["Rh", "1b", 0.5, 0.5, 0.5]], "relaxed_in": "BEEF-vdW", "starting_structure": "a measured one from the Crystallography Open Database", "before_relaxation": {"space_group": "Pm-3m", "cell": {"a": 3.407}, "sites": [["Y", "1a", 0, 0, 0], ["Rh", "1b", 0.5, 0.5, 0.5]]}}, "values": {"volume_Å3_per_atom": 20.5, "density_g_per_cm3": 7.77, "formation_energy_eV_per_atom": -0.884, "band_gap_eV": 0.0, "magnetic_order": "none"}, "measured": ["Measured at an unlisted temperature: a = 3.407 Å (Dwight et al., Acta Crystallographica 18, 835, 1965; COD 2310893). The relaxed volume is 3.6% larger."], "notes_on_the_results": {"notes": ["Relaxed YRh: space group Pm-3m, 2 atoms in the primitive cell, 20.50 Å³ per atom, 7.77 g/cm³", "Neighbours: Y has 8 Rh at 2.99 Å and 6 Y at 3.45 Å. Rh has 8 Y at 2.99 Å and 6 Rh at 3.45 Å.", "Formation energy: −0.884 eV per atom, from hcp Y (space group P6_3/mmc) and fcc Rh (space group Fm-3m).", "Magnetism: no moments. No lower state came from starting with parallel spins.", "Band gap (BEEF-vdW): none, so it is a metal. The density of states at the Fermi level, averaged over about 0.1 eV, is 0.50 per eV per atom."]}, "run_times": {"this_calculation": ["VASP, BEEF-vdW single point, 3 runs (2 atoms, light settings): from 21 s (11×11×11 k-mesh) to 25 s (11×11×11 k-mesh, spin-polarised) on 16 vCPUs, summing to 71 s.", "The learned potential PET-OMat, finite-difference Hessian to precondition DFT's relaxation, 2 runs (2 atoms): 9 to 10 s each on 4 vCPUs (Intel Xeon).", "VASP, BEEF-vdW relaxation, 2 runs (2 atoms, 3 steps): 46 s (1,024 k-points) and 69 s (2,916 k-points) on 16 vCPUs.", "VASP, BEEF-vdW single point with band energies (2 atoms, 1,024 k-points, bands at 118 k-points): 41 s on 16 vCPUs (AMD EPYC).", "Together these used 62 vCPU-minutes."]}}